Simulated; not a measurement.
{"material": "amorphous Ge₂₈Si₂₃Se₄₉", "nominal_atomic_percent": {"Ge": 28.0, "Se": 49.0, "Si": 23.0}, "how_its_cells_were_made": "A learned potential (a NEP) cooled 6 melts of about 100 atoms (starting temperature 1200 K) at 0.7 K/ps, under 0.3 GPa, and another, PET-MAD, annealed them. VASP, in r²SCAN+rVV10 without spin, then relaxed each glass's atoms and volume at 0 K. The melts were cooled under a load, which was chosen to bring six trial glasses near their measured densities. So fast a quench leaves more disorder than a real glass has, and the composition may really crystallise or unmix.", "cell": "Number 6 of 6. One cell's values scatter about the glass's.", "atoms_in_the_cell": {"Ge": 28, "Se": 49, "Si": 23}, "structure": {"method": "A learned potential's quench, last relaxed in r²SCAN+rVV10 by our DFT code.", "cubic_cell_side_angstrom": 13.906, "positions_angstrom": {"Ge": [[2.4, 5.45, 6.79], [4.73, 2.9, 11.14], [11.86, 5.31, 11.79], [10.1, 4.5, 8.31], [13.56, 2.74, 8.85], [9.55, 4.96, 12.41], [13.12, 13.45, 7.02], [12.63, 9.39, 8.17], [8.46, 3.06, 11.37], [0.24, 0.38, 9.14], [11.95, 3.26, 7.13], [11.07, 11.97, 11.37], [9.2, 11.19, 6.26], [10.31, 7.87, 1.78], [11.23, 1.01, 6.37], [6.74, 3.69, 9.83], [2.42, 4.9, 4.36], [2.33, 11.08, 11.27], [9.52, 3.31, 3.77], [1.68, 4.04, 8.72], [4.63, 7.16, 10.24], [6.12, 4.32, 1.14], [2.3, 8.16, 9.5], [12.99, 13.64, 11.27], [5.33, 12.02, 9.08], [1.45, 2.01, 12.33], [9.08, 13.7, 6.22], [12.26, 5.12, 0.45]], "Se": [[9.97, 9.56, 13.72], [7.58, 0.48, 8.0], [8.53, 3.9, 6.34], [4.14, 9.89, 8.23], [1.04, 13.82, 5.36], [1.94, 7.8, 13.15], [5.19, 7.4, 1.24], [11.16, 5.24, 4.09], [6.95, 10.57, 6.67], [5.35, 8.98, 11.76], [3.63, 10.74, 0.48], [12.79, 1.84, 12.55], [3.75, 13.2, 10.88], [4.65, 11.66, 4.0], [7.79, 9.79, 3.0], [0.93, 11.29, 9.14], [6.36, 4.85, 3.56], [9.65, 4.99, 0.84], [1.41, 4.14, 13.82], [7.36, 12.76, 1.1], [13.37, 11.13, 0.17], [1.68, 0.16, 0.09], [11.27, 8.81, 4.06], [3.78, 13.2, 7.37], [4.24, 1.93, 5.15], [8.87, 10.05, 10.04], [4.42, 5.36, 11.95], [4.83, 5.31, 7.03], [8.1, 7.07, 8.19], [11.61, 1.64, 4.03], [12.82, 8.86, 11.08], [8.98, 13.23, 11.59], [10.23, 2.12, 9.97], [1.14, 10.63, 3.34], [7.11, 1.85, 12.95], [12.83, 11.16, 6.07], [1.9, 6.93, 3.21], [10.88, 12.63, 8.92], [12.74, 7.63, 0.93], [7.87, 0.49, 4.25], [1.76, 7.67, 7.1], [7.98, 6.82, 11.78], [1.08, 5.78, 10.34], [4.29, 2.75, 1.61], [10.15, 1.02, 1.07], [12.01, 6.78, 8.06], [10.74, 12.12, 2.96], [0.67, 3.39, 3.73], [5.14, 8.03, 4.96]], "Si": [[8.54, 0.19, 13.59], [9.02, 13.5, 2.48], [2.47, 11.22, 7.46], [1.14, 11.55, 5.44], [12.58, 3.64, 4.82], [0.73, 12.48, 12.59], [3.89, 8.03, 3.06], [4.84, 3.01, 7.09], [10.37, 10.5, 8.28], [3.55, 2.6, 9.02], [12.17, 3.18, 10.75], [4.44, 3.66, 3.67], [9.24, 7.81, 10.05], [6.79, 6.08, 9.78], [6.18, 10.04, 4.6], [12.14, 9.33, 13.3], [2.68, 0.43, 9.15], [7.07, 2.69, 7.66], [2.19, 5.64, 12.37], [3.33, 10.29, 2.73], [9.74, 10.4, 4.08], [11.5, 7.1, 10.25], [4.04, 8.63, 13.58]]}}, "density": {"method": "The volume that VASP's r²SCAN+rVV10 gave after the learned potential's quench.", "known_error": "It was about 4% under the measured density in 32 chalcogenide glasses and films.", "g_per_cm3": 4.04}, "thermal_conductivity": {"method": "Calculated by the harmonic theory of Allen and Feldman, in r²SCAN+rVV10 without spin, by our plane-wave PAW DFT code. That relaxed the cell's atoms again at its volume, to 0.003 eV/Å, and found its force constants by perturbation theory, at 300 eV and Γ. They were interpolated to 4×4×4 wavevectors, with the long-ranged forces of the Born charges. A mode's diffusivity sums its couplings to the others by the heat flux, and we gave that sum's delta function a Gaussian's standard deviation of 0.49 meV, which is four spacings of the lower half of the modes. The modes have Bose–Einstein statistics, and the structure is frozen at every temperature. Anharmonicity, the long free paths of sound waves, any electrons' heat and a film's interfaces are left out.", "known_error": "It usually reads low, and it failed its check on changes. For about 35 chalcogenide glasses and films at room temperature, it gave a median of about 0.75 of the measured value, and 0.6 to 1.15 for eight in ten. Most bulk selenides read about 0.7, as did Ge₂Sb₂Te₅, the best-measured film, while one laboratory's films and two Te-rich glasses mostly read high. It followed the changes among bulk Ge–Ga–Se glasses, but among like tellurides it did worse than assuming none. Other temperatures are unchecked, and many such glasses soften or crystallise below 600 K.", "at_300_k_w_per_m_k": 0.177, "along_x_y_and_z_at_300_k_w_per_m_k": [0.171, 0.185, 0.175], "by_temperature_w_per_m_k": {"100 K": 0.153, "150 K": 0.166, "200 K": 0.172, "250 K": 0.175, "300 K": 0.177, "400 K": 0.179, "500 K": 0.18, "600 K": 0.181}}, "dielectric_response": {"method": "Perturbation theory in r²SCAN+rVV10 by our DFT code, on one shifted k-point, with the ions' part from the harmonic modes at Γ. One soft mode can dominate that part in a cell.", "known_error": "These weren't checked against measurements, and defect levels in a quenched cell's gap can inflate them. In 99 chalcogenide cells the electronic constant was a median 6% above that of a method in VASP, and the static one 9%.", "electronic_dielectric_constant": 8.27, "static_dielectric_constant": 12.7, "mean_born_charges_e": {"Ge": 1.37, "Se": -1.64, "Si": 1.83}}, "run_times": ["r²SCAN+rVV10 relaxation, perturbation theory with a field and Allen–Feldman sums in our DFT code (100 atoms): 857 s on 16 vCPUs (AMD EPYC)."]}